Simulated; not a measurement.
{"formula": "Y2Ti2O7", "space_group": "Fd-3m", "property": "the elastic constants, and the bulk, shear and Young's moduli", "method": {"name": "small strains, starting from the crystal as relaxed in BLYP", "program": "our DFT code", "run_in": "BLYP", "as_run": ["Our DFT code strained the relaxed crystal, in BLYP."], "in_general": "The cell is strained slightly along each independent direction, its atoms are relaxed, and the elastic constants are read from the stresses, in the ground state's own method and magnetic order. The moduli are Hill's means for a dense polycrystal at 0 K. They say how a perfect crystal gives at first, and nothing of when it yields or breaks. Our DFT code, VASP or ABINIT gives the forces and stresses, and our own scripts fit the constants to them. Outside our DFT code they also relax the atoms, and they correct VASP's stress for its cutoff."}, "notes": ["Our DFT code strained the relaxed crystal, in BLYP."], "structure": {"origin_choice": 2, "cell": {"a": 10.248}, "sites": [["Y", "16c", 0, 0, 0], ["Ti", "16d", 0.5, 0.5, 0.5], ["O", "8a", 0.125, 0.125, 0.125], ["O", "48f", 0.4207, 0.125, 0.125]], "relaxed_in": "BLYP", "starting_structure": "a measured one from the Crystallography Open Database"}, "values": {"bulk_modulus_in_GPa": 177, "shear_modulus_in_GPa": 95, "Young's_modulus_in_GPa": 243}, "notes_on_the_results": {"notes": ["Elastic constants in GPa (atoms relaxed under strains of about 1%): C₁₁ = 322, C₁₂ = 104, C₄₄ = 87.5.", "A polycrystal, by Hill's mean: bulk modulus 177 GPa, shear modulus 95.5 GPa, Young's modulus 243 GPa, Poisson's ratio 0.27."]}, "run_times": {"this_calculation": ["Our DFT code, BLYP relaxation in a fixed cell for the elastic constants, 2 runs (22 atoms, 4×4×4 k-mesh, 5 steps): 9 to 12 s each on 16 vCPUs (AMD EPYC)."]}}